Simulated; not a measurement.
{"formula": "ThCl4", "space_group": "I4_1/amd", "property": "band gap under pressure", "method": {"name": "r²SCAN+rVV10, from cells of slightly less and more volume with the shape and atoms relaxed, at 0 K", "program": "dft", "known_error": "In our tests of r²SCAN on nine mostly stiff crystals without moments, the gap's dE/d ln V was on average 1.0 eV from the measured one and its dE/dP 7 meV per GPa, though a soft crystal's error per GPa can be many times that."}, "notes": ["The slopes leave out spin–orbit coupling, which can change them.", "The remaining notes are on the crystal's structure and ground state.", "A real form can lie above another if it is made at high pressure or temperature. DFT can also misrank two forms, as r²SCAN puts rutile above anatase, and hcp Co above bcc.", "The gap of a halide in r²SCAN+rVV10 is typically 25 to 35% too narrow, by our tests.", "With spin–orbit coupling a gap in r²SCAN+rVV10 is usually too narrow, so it needn't be nearer the real one than the gap without."], "caution": "Some of these results are doubtful; see the notes after them.", "values": {"gap_slope_with_pressure_meV_per_GPa": 5.0, "gap_slope_with_log_volume_eV": -0.19, "least_direct_gap_slope_with_log_volume_eV": -0.33, "hydrostatic_bulk_modulus_GPa": 37.1}, "structure": {"origin_choice": 2, "cell": {"a": 8.508, "c": 7.46}, "sites": [["Th", "4a", 0, 0.75, 0.125], ["Cl", "16h", 0, 0.0629, 0.2024]], "relaxed_in": "r²SCAN+rVV10", "starting_structure": "a measured one from the Crystallography Open Database"}, "ground_state": {"method": "r²SCAN+rVV10", "program": "dft", "energy_above_hull_meV_per_atom": 14, "band_gap_eV": 4.2, "band_gap_with_spin_orbit_eV": 4.07, "magnetic_order": "none"}, "notes_on_the_results": {"notes": ["With 2% less and more volume (steps of 0.02 in ln V), and the shape and atoms relaxed, the pressure changes by +0.80 and −0.68 GPa, which is a bulk modulus of 37.1 GPa. Each 1% of volume changes a by 0.16% and c by 0.69%.", "The r²SCAN+rVV10 gap changes by +2 meV when squeezed and by −6 meV when stretched, so dE/d ln V is −0.19 eV and dE/dP is 5.0 meV per GPa. The two sides differ, so that slope is rough.", "The least direct gap changes by +6 meV when squeezed and by −7 meV when stretched, so its dE/d ln V is −0.33 eV and its dE/dP is 8.8 meV per GPa.", "A slope of under 1 eV in the volume is within the method's error, so even its sign is unsure.", "The remaining notes are on the crystal's structure and ground state.", "The crystal lies 14 meV per atom above another structure of this formula, one from the Materials Project in space group I4_1/a."]}, "run_times": {"this_property": ["r²SCAN+rVV10 relaxation in a fixed cell, 5 runs (10 atoms, 144 k-points): from 7 s (1 step) to 13 s (3 steps) on 16 vCPUs (AMD EPYC), summing to 51 s.", "r²SCAN+rVV10 single point with band energies, 3 runs (10 atoms, 32 k-points, bands at 13 k-points): 10 s each on 4 vCPUs (AMD EPYC), summing to 30 s.", "Together these used 16 vCPU-minutes."]}}